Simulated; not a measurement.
{"formula": "K3(B12H12)I", "space_group": "R-3m", "property": "electronic permittivity and Born charges", "method": {"name": "HSE06 perturbation theory, with the ions held, on the structure from r²SCAN", "program": "dft", "known_error": "In our tests of HSE06 on 19 crystals without moments, the electronic permittivity was typically 2% from the measured one, and at worst 35% too low."}, "notes": ["The indices and the reflectance, at normal incidence, hold well below the gap and above the vibrations, and the polarisability is by Clausius and Mossotti's relation. A single permittivity is a mean over directions, and the single index and the reflectance follow from the mean electronic permittivity. The principal indices are listed lowest first, and the birefringence is their spread.", "Tensors have x along a and y in the plane of a and b, and a Born tensor is that of the atom at its site's listed position, with a row for each direction of the field. An element's sites are numbered in the structure's order.", "The structure's stability wasn't tested in HSE06.", "The values leave out spin–orbit coupling.", "The remaining notes are on the crystal's structure and ground state.", "The gap in r²SCAN is typically 20 to 30% too narrow, by our tests.", "With spin–orbit coupling a gap in r²SCAN is usually too narrow, so it needn't be nearer the real one than the gap without."], "structure": {"cell": {"a": 10.193, "c": 11.193}, "sites": [["K", "9d", 0.5, 0, 0.5], ["B", "18h", 0.0579, 0.9421, 0.3801], ["B", "18h", 0.0939, 0.9061, 0.5285], ["H", "18h", 0.0989, 0.9011, 0.2951], ["H", "18h", 0.1605, 0.8395, 0.55], ["I", "3a", 0, 0, 0]], "relaxed_in": "r²SCAN", "starting_structure": "a measured one from the Crystallography Open Database"}, "values": {"electronic_permittivity": 2.89, "refractive_index": 1.7, "principal_refractive_indices": [1.696, 1.702, 1.702], "birefringence": 0.005, "reflectance_below_the_gap": 0.067, "electronic_polarisability_Å3_per_formula_unit": 31.0, "electronic_permittivity_tensor": [[2.9, 0, 0], [0, 2.9, 0], [0, 0, 2.88]], "born_charges_e": [{"site": "K", "mean": 1.29, "tensor": [[1.24, 0, 0], [0, 1.34, 0.13], [0, 0.14, 1.28]]}, {"site": "B1", "mean": 0.03, "tensor": [[0, -0.07, -0.17], [-0.07, -0.08, 0.1], [-0.21, 0.12, 0.18]]}, {"site": "B2", "mean": 0.05, "tensor": [[0.25, -0.19, 0.07], [-0.19, 0.03, -0.04], [0.05, -0.03, -0.11]]}, {"site": "H1", "mean": -0.25, "tensor": [[-0.19, 0.03, 0.17], [0.03, -0.16, -0.1], [0.17, -0.1, -0.4]]}, {"site": "H2", "mean": -0.29, "tensor": [[-0.48, 0.2, -0.08], [0.2, -0.25, 0.04], [-0.06, 0.03, -0.14]]}, {"site": "I", "mean": -1.15, "tensor": [[-1.22, 0, 0], [0, -1.22, 0], [0, 0, -1.02]]}]}, "ground_state": {"method": "r²SCAN", "program": "dft", "energy_above_hull_meV_per_atom": 6, "magnetic_order": "none"}, "run_times": {"this_property": ["HSE06 single point (28 atoms, 3×3×3 k-mesh): 15 s on 16 vCPUs (AMD EPYC).", "HSE06 DFPT permittivity and Born charges with their ground state (28 atoms, 3×3×3 k-mesh, further k-points of its own for the field's response): 47 s on 32 vCPUs (AMD EPYC).", "Together these used 29 vCPU-minutes."]}}